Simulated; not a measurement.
{"formula": "Ca2YPt2", "space_group": "P4/mbm", "property": "electric field gradients and quadrupole couplings", "method": {"name": "r²SCAN", "program": "dft", "known_error": "These runs use's own PAW data, which differ from the ground state's."}, "notes": ["The gradients are for atoms at rest. Vzz is the tensor's principal value of largest size. A coupling is the size of eQVzz/h, for the isotope's tabulated quadrupole moment Q (Stone, IAEA, INDC(NDS)-0833, 2021).", "Spin–orbit coupling is left out, which can move the gradients at and beside Pt. In our tests it moved some heavy elements' by next to nothing, and Bi's in Bi₂Se₃ by over half.", "We haven't compared a gradient at Pt with measurement, so the known error doesn't cover it."], "caution": "Some of these results are doubtful; see the notes after them.", "structure": {"cell": {"a": 7.428, "c": 4.4}, "sites": [["Ca", "4g", 0.1653, 0.6653, 0], ["Y", "2b", 0, 0, 0.5], ["Pt", "4h", 0.369, 0.869, 0.5]], "relaxed_in": "r²SCAN", "starting_structure": "a calculated one from the Alexandria database"}, "values": {"sites": {"Ca": {"Vzz_1e21_V_per_m2": 2.18, "asymmetry": 0.89, "isotope": "43Ca", "quadrupole_coupling_size_MHz": 2.15, "highest_NQR_line_MHz": 0.422}, "Y": {"Vzz_1e21_V_per_m2": 8.14, "asymmetry": 0.0}, "Pt": {"Vzz_1e21_V_per_m2": -22.8, "asymmetry": 0.66, "Vzz_axis": "at right angles to c (towards a neighbouring Pt)"}}}, "ground_state": {"method": "r²SCAN", "program": "dft", "energy_above_hull_meV_per_atom": 96, "magnetic_order": "none"}, "notes_on_the_results": {"notes": ["By Löwdin's projections in the DFT code, Pt's d orbitals hold 9.16 electrons, and dxy + dx²−y² − (dxz + dyz)/2 − dz² is +0.02, with z along the axis of Vzz. These counts move charge from anions to cations, so they compare only between sites with like neighbours, and to about 0.03 electron. A positive imbalance makes Vzz more positive, but uneven p orbitals, which aren't counted, often outweigh it.", "The gradient at Pt is what is left of large parts that cancel.", "At Ca and Y, a coarser mesh of k-points may change the gradient by up to a quarter, or by 0.04 × 10²¹ V/m² where it is small.", "Where the asymmetry is near 1, Vzz's sign and axis say little."]}, "run_times": {"this_property": ["r²SCAN single point with electric field gradients (10 atoms, 1,620 k-points): 58 s on 4 vCPUs (Intel Xeon).", "r²SCAN single point with electric field gradients on a coarser k-mesh as a check (10 atoms, 720 k-points): 38 s on 4 vCPUs (Intel Xeon).", "r²SCAN single point (10 atoms, 350 k-points): 36 s on 4 vCPUs (Intel Xeon).", "Together these used 8.8 vCPU-minutes."]}}